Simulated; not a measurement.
{"formula": "TlPbCeCl6", "space_group": "P-31c", "property": "magnetic ground state among collinear orders", "method": {"name": "r²SCAN+U (U = 1 eV on Ce)", "program": "dft", "known_error": "On oxides and halides of Ce and uranium we have tested it on only two measured magnets, which are too few to give its error."}, "notes": ["The moments are spins alone, and a site's is that within a sphere whose radius is about 0.4 of its atom's shortest bond.", "The values with spin–orbit coupling rest on a further run, with no atom moved and the spins started along c. All the others leave it out. A small change in Ce's spin doesn't show that the coupling matters little.", "This is the lowest state found from seven collinear starts.", "The electrons with a U may settle in several states, and this is the lowest that a search found in this cell. The moment on Ce is the spin alone, without the orbital moment, which opposes the spin and is usually larger.", "In our tests on UO₂, CeO₂ and CeF₃, the gap in r²SCAN+U was about 1 to 3 eV too narrow (against the measured gaps in Chen and Kaltsoyannis, J. Phys. Chem. C 126, 11426, 2022; Lukens et al., Chemical Science, 2023; and Itoh et al., Journal of Luminescence, 2009)."], "caution": "Some of these results are doubtful; see the notes after them.", "values": {"magnetic_order": "ferromagnetic", "kind_of_order_is_decided_in_this_method": false, "net_moment_μB_per_formula_unit": 1.0, "magnetisation_T": 0.037, "site_moments_μB": {"Ce": 0.99}, "with_spin_orbit": {"sizes_of_spin_moments_μB": {"Ce": 0.98}, "net_spin_moment_μB_per_formula_unit": 0.99}, "without_it_on_the_same_k_points": {"sizes_of_spin_moments_μB": {"Ce": 0.99}, "net_spin_moment_μB_per_formula_unit": 1.0}}, "structure": {"cell": {"a": 7.462, "c": 13.143}, "sites": [["Tl", "2b", 0, 0, 0], ["Pb", "2c", "1/3", "2/3", 0.25], ["Ce", "2d", "2/3", "1/3", 0.25], ["Cl", "12i", 0.0125, 0.3707, 0.6324]], "relaxed_in": "r²SCAN+U (U = 1 eV on Ce)", "starting_structure": "a calculated one from the Alexandria database"}, "ground_state": {"method": "r²SCAN+U", "program": "dft", "energy_above_hull_meV_per_atom": 51}, "notes_on_the_results": {"notes": ["The magnetic order is undecided, since the lowest states are too close to rank with confidence. One of them has opposed spins and no net moment, and the values are for another. The spins lie 7.5 Å or more apart and hardly couple, so they would be paramagnetic at all but the lowest temperatures."]}}